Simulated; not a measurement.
{"film": "amorphous InGaZnO₄ of low density (5.24 g/cm³)", "defect": "one H in an oxygen vacancy", "method": "Plane-wave PAW DFT in VASP 6.6.1, with the potentials In_d, Ga_d_GW, Zn, O and H, at 450 eV, in a periodic amorphous cell of about 72 metal atoms, made self-consistent at the one k-point (¼, ¼, ¼). Each run begins with a rough one in PBEsol, which in a charged cell gives a BRMIX warning, as it starts from neutral atoms. Every run is a single point at a structure that r²SCAN relaxed in our DFT code, in a cell that a learned potential had quenched. A defect's structure is a minimum from a search about one site. It needn't be the lowest there, nor its charge the stable one. The cell has one defect for about 100 O, and a uniform background cancels any charge. Its O are matched to the perfect film's by the least movement, which also names any vacant site, and a distance from the defect is from the nearest of that site and its H. r²SCAN and LAK are meta-GGAs, and HSE06 is a screened hybrid. A hyperfine coupling, as ESR or ENDOR sees it, is between the cell's one unpaired electron and a nucleus, with the atoms at rest, scalar relativity and no spin–orbit coupling. It has an isotropic (Fermi contact) part and a dipolar one, and its principal values include both. The core's polarisation is included for O, and left out for the metals. The nuclear g-factors are 5.586 for ¹H, −0.758 for ¹⁷O, 1.231 for ¹¹⁵In, 1.344 for ⁶⁹Ga and 0.350 for ⁶⁷Zn, from PySCF's table. An atom's spin is that within its own sphere, so the atoms' spins add up to less than one, and H's small sphere holds only about 37% of a neutral H atom's. The spread is the share of the atoms over which the spin lies, by the participation ratio of their spins' sizes. The pattern's standard deviation is that in field of all the ESR lines together, resolved splittings included, from the couplings of all the cell's In, Ga and H, taken as those isotopes, over all directions, at a g of 2 and in a much greater field. It isn't one line's width, and where one nucleus gives most of it, ESR may see separate lines. In, Ga and Zn count as bonded to O within 2.65, 2.35 and 2.5 Å, and to H within 2.45, 2.2 and 2.25, and H to O within 1.3.", "film's_making": "The film is modelled by 8 cubic, periodic and stoichiometric cells of 168 atoms, with no surface and no hydrogen of their own. A learned potential cooled each from a melt, at 10 K/ps from 1,900 to 700 K, in a swollen box that it then released, which left it less dense, with wider voids. r²SCAN relaxed the cells to zero pressure, though a cube keeps a shear stress of about 1 GPa, and aged them: it put a vacancy (neutral, and +2) or a proton at each O, or a hydride beside each metal atom, relaxed, undid that and relaxed again, and kept any form that was over 0.04 eV lower with no O–O or metal–metal bond. A wider search can still find lower ones. A sputtered or ALD film isn't made so, and its structure may differ.", "known_errors": "Such a form is almost never the stable one, and many sites have none. Of about 2,100, 99% lay over the mean of the two neighbouring charges in HSE06, and a neutral H atom by 1.7 to 3.2 eV. In eight small radicals in r²SCAN, each element's largest principal values were on average within 3% of those of PySCF with all electrons. In another, whose spin lies in a p orbital of O, r²SCAN's isotropic part there was 50% too large, and HSE06's 4%. At a Zn with spin in its d shell, the core's term that is left out can exceed the isotropic coupling. In six defects' cells in r²SCAN, four k-points moved the largest isotropic coupling by at most 3%, though in three the gap closed, so a larger cell, which wasn't tried, might not hold the electron so. LAK's and HSE06's values are at r²SCAN's structure, and would differ at their own. No second code has repeated a film.", "lab_check": "Against the largest principal values at ten nuclei, of interstitial Zn in ZnSe, H in CaF₂, muonium in MgO and the radicals ZnH, GaO and InO, HSE06's median miss was 5%, with eight within 30%, which passes our bars of 15% and three quarters. r²SCAN's was 5%, and LAK's 6%. But the only Ga and In among them, in GaO and InO, were 46 and 68% too small in HSE06, 30 and 44% in r²SCAN, and 10 and 12% in LAK. We found no measured coupling of a vacancy, or in a film.", "series": "Hyperfine couplings: single H atoms in oxygen vacancies in amorphous InGaZnO₄ of low density (5.24 g/cm³)", "cell": {"name": "cell 8, site 78", "atoms_with_no_defect": "In24 Ga24 Zn24 O96", "side_Å": 13.34, "film's_density_g/cm³": 5.24}, "charge": "0", "hydrogen_is": "H on metal", "metals_about_the_vacant_site_in_the_perfect_film": "GaZn2", "atoms_within_4_Å_of_the_defect_or_described_below,_by_their_numbers_in_this_cell,_xyz_in_Å": "the vacant site: 0.12 -1.07 -0.19; H 167: 0.00 0.00 0.00; Zn 66: -1.62 0.02 -0.25; Zn 65: 0.58 1.58 0.57; Ga 43: 1.48 -1.35 1.02; Zn 64: -0.59 -2.82 -0.65; O 132: 1.47 0.20 2.01; O 146: -2.26 -1.70 -1.18; O 153: 0.10 2.20 -1.58; O 83: -2.62 -0.30 1.39; O 148: -0.97 2.27 1.76; O 165: 1.33 -2.95 1.92; O 114: -2.38 1.31 -1.43; O 77: 2.45 0.87 -1.66; O 95: 3.21 -1.45 0.28; O 117: -0.35 -3.08 -2.57; Ga 36: 1.17 1.47 -2.84; O 133: -1.41 -4.02 0.67; Ga 30: -2.15 1.07 2.56; O 134: 1.81 3.06 0.41; Zn 69: -2.01 -2.18 -3.09; In 19: 3.59 -0.80 -1.70; O 125: 2.11 -4.16 -1.21; Ga 34: -1.61 2.95 -2.01; Zn 60: 1.59 -3.44 -2.96; Zn 56: 2.05 -4.37 0.73; O 155: 0.45 0.22 -3.96", "about_this_form": ["In r²SCAN this form's highest filled level lies over the conduction edge or within 0.3 eV of it, so in a larger cell the band may take its electrons."], "electrons": "one more than O²⁻, OH⁻, H⁻ and H₂ need", "spin's_spread": {"r²SCAN": 0.049, "LAK": 0.049, "HSE06": 0.044}, "atom_with_the_most_spin_in_its_sphere": {"r²SCAN": "Ga 43", "LAK": "Ga 43", "HSE06": "Ga 43"}, "nuclei,_which_are_any_H_and_the_atoms_with_the_most_spin_or_contact_density": [{"nucleus": "¹H of atom 167", "neighbours_(and_how_many_O_each_metal_has)": "Zn at 1.64 Å (3 O), Zn at 1.78 Å (4 O); nearest O at 2.50 and 2.72 Å", "spin_in_s,_p_and_d": {"r²SCAN": "0.026 0.002 0.000", "LAK": "0.025 0.002 0.000", "HSE06": "0.023 0.002 0.000"}, "isotropic_coupling_MHz": {"r²SCAN": 104, "LAK": 102, "HSE06": 92}, "principal_values_MHz": {"r²SCAN": [98, 100, 115], "LAK": [96, 98, 113], "HSE06": [85, 87, 104]}}, {"nucleus": "⁶⁹Ga of atom 43", "neighbours": "O at 1.84, 1.84 and 1.88 Å; nearest metal Zn at 3.04 Å", "from_the_defect_Å": 1.84, "in_the_perfect_film": "O at 1.83, 1.83, 1.84 and 1.88 Å; nearest metal Zn at 3.10 Å", "moved_from_there_Å": 0.12, "spin_in_s,_p_and_d": {"r²SCAN": "0.068 0.068 0.006", "LAK": "0.069 0.067 0.006", "HSE06": "0.073 0.073 0.009"}, "isotropic_coupling_MHz": {"r²SCAN": 1338, "LAK": 1352, "HSE06": 1404}, "principal_values_MHz": {"r²SCAN": [1290, 1293, 1430], "LAK": [1300, 1304, 1451], "HSE06": [1353, 1356, 1503]}}, {"nucleus": "⁶⁷Zn of atom 64", "neighbours": "O at 1.96, 1.96 and 2.08 Å; nearest metal Zn at 2.89 Å", "from_the_defect_Å": 1.95, "in_the_perfect_film": "O at 1.96, 1.96, 1.97 and 2.08 Å; nearest metal Zn at 2.81 Å", "moved_from_there_Å": 0.14, "spin_in_s,_p_and_d": {"r²SCAN": "0.056 0.041 0.005", "LAK": "0.056 0.043 0.006", "HSE06": "0.057 0.043 0.005"}, "isotropic_coupling_MHz": {"r²SCAN": 257, "LAK": 249, "HSE06": 254}, "principal_values_MHz": {"r²SCAN": [249, 251, 272], "LAK": [239, 242, 265], "HSE06": [245, 247, 269]}}, {"nucleus": "¹⁷O of atom 165", "neighbours_(and_how_many_O_each_metal_has)": "Ga at 1.84 Å (3 O), Zn at 1.99 Å (4 O), In at 2.06 Å (6 O)", "from_the_defect_Å": 3.07, "in_the_perfect_film": "Ga at 1.83 Å (4 O), Zn at 1.98 Å (4 O), In at 2.05 Å (6 O)", "moved_from_there_Å": 0.13, "spin_in_s,_p_and_d": {"r²SCAN": "0.007 0.095 0.000", "LAK": "0.007 0.098 0.000", "HSE06": "0.008 0.094 0.000"}, "isotropic_coupling_MHz": {"r²SCAN": -64, "LAK": -68, "HSE06": -65}, "principal_values_MHz": {"r²SCAN": [-45, -45, -102], "LAK": [-50, -50, -104], "HSE06": [-45, -46, -103]}}, {"nucleus": "¹⁷O of atom 95", "neighbours_(and_how_many_O_each_metal_has)": "Ga at 1.87 Å (4 O), Ga at 1.88 Å (3 O), In at 2.12 Å (5 O)", "from_the_defect_Å": 3.14, "in_the_perfect_film": "Ga at 1.86 Å (4 O), Ga at 1.88 Å (4 O), In at 2.12 Å (5 O)", "moved_from_there_Å": 0.02, "spin_in_s,_p_and_d": {"r²SCAN": "0.005 0.023 0.000", "LAK": "0.005 0.025 0.000", "HSE06": "0.005 0.022 0.000"}, "isotropic_coupling_MHz": {"r²SCAN": -44.1, "LAK": -42.6, "HSE06": -43.7}, "principal_values_MHz": {"r²SCAN": [-39.2, -39.4, -53.7], "LAK": [-37.6, -37.8, -52.4], "HSE06": [-38.7, -39.0, -53.5]}}, {"nucleus": "⁶⁷Zn of atom 65", "neighbours": "O at 1.93, 2.06, 2.18 and 2.30 Å; H at 1.78 Å; nearest metal Zn at 2.82 Å", "from_the_defect_Å": 1.78, "in_the_perfect_film": "O at 1.92, 2.03, 2.06 and 2.16 Å; nearest metal Zn at 2.83 Å", "moved_from_there_Å": 0.24, "spin_in_s,_p_and_d": {"r²SCAN": "0.012 0.010 0.006", "LAK": "0.012 0.010 0.006", "HSE06": "0.012 0.010 0.005"}, "isotropic_coupling_MHz": {"r²SCAN": 54.7, "LAK": 53.4, "HSE06": 53.2}, "principal_values_MHz": {"r²SCAN": [52.0, 52.5, 59.7], "LAK": [50.6, 51.2, 58.5], "HSE06": [50.7, 51.0, 57.8]}}, {"nucleus": "⁶⁷Zn of atom 66", "neighbours": "O at 1.90, 1.95 and 2.06 Å; H at 1.64 Å; nearest metal Zn at 2.82 Å", "from_the_defect_Å": 1.64, "in_the_perfect_film": "O at 1.91, 1.94, 1.98 and 2.09 Å; nearest metal Zn at 2.81 Å", "moved_from_there_Å": 0.17, "spin_in_s,_p_and_d": {"r²SCAN": "0.008 0.011 0.008", "LAK": "0.008 0.011 0.008", "HSE06": "0.009 0.011 0.007"}, "isotropic_coupling_MHz": {"r²SCAN": 38.6, "LAK": 36.4, "HSE06": 38.2}, "principal_values_MHz": {"r²SCAN": [34.8, 36.4, 44.5], "LAK": [32.6, 34.3, 42.4], "HSE06": [34.8, 36.2, 43.7]}}], "ESR_pattern's_standard_deviation_mT": {"whole": {"r²SCAN": 54.8, "LAK": 54.8, "HSE06": 56.7}, "without_the_nucleus_that_adds_most": {"r²SCAN": 12.0, "LAK": 8.9, "HSE06": 8.1}}, "run_times": ["r²SCAN single point with spin, and hyperfine couplings, in VASP (168 atoms): 2,561 s on 16 vCPUs (AMD EPYC).", "LAK single point with spin, and hyperfine couplings, in VASP (168 atoms): 2,758 s on 16 vCPUs (Intel Xeon).", "HSE06 single point with spin, and hyperfine couplings, in VASP (168 atoms): 3,178 s on 32 vCPUs (AMD EPYC)."]}